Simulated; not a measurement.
{"formula": "Rb3KCd2H8", "space_group": "P-3m1", "property": "refractive index and optical absorption", "method": {"name": "r²SCAN by independent particles, moved to HSE06's gap, without excitons, local fields, phonons or spin–orbit coupling", "program": "dft", "known_error": "In our tests on 54 crystals with direct gaps over 1.2 eV, it missed the refractive index measured below the gap by 3% on average, while Abbe numbers were about a quarter too high, and absorption near the edge was often only half the measured."}, "notes": ["The remaining notes are on the crystal's structure and ground state.", "The gap in r²SCAN is typically 20 to 30% too narrow, by our tests."], "structure": {"cell": {"a": 6.36, "c": 8.262}, "sites": [["Rb", "1a", 0, 0, 0], ["Rb", "2d", "1/3", "2/3", 0.3254], ["K", "1b", 0, 0, 0.5], ["Cd", "2d", "1/3", "2/3", 0.7837], ["H", "2d", "1/3", "2/3", -0.0013], ["H", "6i", 0.1793, 0.8207, 0.6974]], "relaxed_in": "r²SCAN", "starting_structure": "a calculated one from the Alexandria database"}, "values": {"refractive_index_at_long_wavelengths": 1.7, "electronic_permittivity": 2.89, "refractive_index_at_589_nm": 1.74, "refractive_index_at_589_nm_by_polarisation": {"across c": 1.74, "along c": 1.75}, "birefringence_at_long_wavelengths": 0.01, "birefringence_at_589_nm": 0.011, "abbe_number": 22, "onset_of_direct_absorption_at_1_per_μm_eV": 5.09, "onset_above_band_gap_eV": 0.32, "onset_of_direct_absorption_at_10_per_μm_eV": 5.26, "direct_absorption_at_589_nm_per_μm": 0, "efficiency_of_an_ideal_solar_cell_0.5_μm_thick_by_direct_absorption_percent": 0.0}, "ground_state": {"method": "r²SCAN", "program": "dft", "energy_above_hull_meV_per_atom": 22, "magnetic_order": "none"}, "notes_on_the_results": {"notes": ["Every transition is moved up by 0.57 eV, which makes the least direct gap 5.07 eV, as in HSE06. The band gap in HSE06 is 4.76 eV, and without phonons nothing is absorbed between the two.", "The transition across r²SCAN's least direct gap, at Γ, is forbidden or nearly so: its Kane energy 2|p|²/m is under 0.01 eV. The first transition at that point whose mean Kane energy is 1 eV or more lies 0.40 eV higher.", "The polarisations' onsets lie close together: their spread, from where one reaches 1 per μm to where all do, is 0.03 eV.", "Up to 12 eV, the mean ε₂, smoothed by 0.1 eV, has a peak of 5.5 at 6.1 eV.", "The onsets share the error of HSE06's gap. In our tests on crystals other than halides to which it gave 4 to 6 eV, HSE06 missed 14 measured band gaps by 0.4 eV on average, nearly always too narrow, and 28 edges of absorption by as much, either way."]}, "run_times": {"this_property": ["HSE06 single point with band energies (14 atoms, 18 k-points, bands at 2 k-points): 13 s on 16 vCPUs (Intel Xeon).", "r²SCAN single point with independent-particle optics (14 atoms, 72 k-points, 98 bands, k·p interpolation between the k-points): 47 s on 4 vCPUs (Intel Xeon).", "r²SCAN single point with independent-particle optics (14 atoms, 72 k-points, 1 k-point for the optics, 30 empty bands): 16 s on 4 vCPUs (Intel Xeon).", "Together these used 7.7 vCPU-minutes."]}}